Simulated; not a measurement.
{"formula": "FeCO3", "space_group": "R-3c", "property": "the electronic and static permittivities, Born charges and optical vibrations at Γ", "method": {"name": "the dielectric response, starting from the crystal as relaxed in B3LYP", "program": "our DFT code", "run_in": "B3LYP", "as_run": ["Our DFT code calculated the response to a field and the vibrations at Γ by perturbation theory in B3LYP, for the relaxed crystal, in its magnetic order and averaged over that order's domains. The force constants come from a coarser k-mesh than usual, on which soft polar vibrations come out too soft."], "by_quantity": ["birefringence: B3LYP, of the electrons alone, at long wavelengths; in size", "refractive index: B3LYP, of the electrons alone, at long wavelengths"], "in_general": "Perturbation theory gives the electronic permittivity and, except in most magnets, the Born charges. Where it can't take the ground state's functional, another stands in. Harmonic vibrations give the ions' part. Against measurements, r²SCAN's electronic permittivity was typically 5% off (HSE06's 2%), at worst 31% high or 66% low, and the top frequency 3%. Across 120 crystals, r²SCAN's static permittivity was typically 4% off below 20, and 21% above. Our DFT code gives the electrons' response and force constants. A repeat uses VASP. Our own scripts take slopes where runs give only forces or Berry phases, impose symmetry and sum rules, find the modes, and apply Gonze and Lee's formulas."}, "notes": ["Our DFT code calculated the response to a field and the vibrations at Γ by perturbation theory in B3LYP, for the relaxed crystal, in its magnetic order and averaged over that order's domains. The force constants come from a coarser k-mesh than usual, on which soft polar vibrations come out too soft."], "values": {"electronic_permittivity": 3.23, "static_permittivity": 8.2, "refractive_index": 1.796, "birefringence": 0.223, "lowest_optical_vibration_at_Γ_in_cm⁻¹": 174, "highest_vibration_at_Γ_without_the_longitudinal_shift_in_cm⁻¹": 1400, "highest_vibration_at_Γ_with_the_longitudinal_shift_in_cm⁻¹": 1567}, "structure": {"cell": {"a": 4.725, "c": 15.621}, "sites": [["Fe", "6b", 0, 0, 0], ["C", "6a", 0, 0, 0.25], ["O", "18e", 0.2717, 0, 0.25]], "relaxed_in": "B3LYP", "starting_structure": "a measured one from the Crystallography Open Database"}, "notes_on_the_results": {"notes": ["Electronic permittivity ε∞, with the ions held: 3.49 in the plane of a and b and 2.70 along c, with a mean of 3.23. Well below the gap and above the vibrations, the mean gives a refractive index of 1.796, and the birefringence is 0.223, with the lower index for a field along c.", "Born charges in e, as means over directions: Fe +2.48, C +2.47 (principal values +0.42, +3.50 and +3.50), O −1.65 (principal values −2.73, −1.45 and −0.77).", "Static permittivity, with the ions free and the cell held: 8.91 in the plane of a and b and 6.85 along c, with a mean of 8.22. Of the 5.00 that the ions add to the mean, 1.58 comes from the vibration at 280 cm⁻¹ (kinetic energy 67% O and 27% Fe), 1.45 from that at 206 cm⁻¹ (68% O and 30% Fe) and 1.09 from that at 189 cm⁻¹ (53% O and 40% Fe). The polar vibrations' mean frequency, weighted by what each adds and taken over inverse squares, is 238 cm⁻¹.", "Optical vibrations at Γ, without the longitudinal shift, run from 174 to 1400 cm⁻¹, and number 27. The lowest one's kinetic energy is 82% O and 18% C, and the highest one's 74% C and 26% O. With the field that a long polar wave brings, the highest frequency in any direction is 1567 cm⁻¹."]}, "run_times": {"this_calculation": ["Our DFT code, B3LYP DFPT Γ-point phonons with their ground state (20 atoms, 18 k-points, spin-polarised): 60 min on 16 vCPUs (AMD EPYC).", "Our DFT code, B3LYP single point (20 atoms, 40 k-points, spin-polarised): 7.5 min on 16 vCPUs (AMD EPYC).", "Our DFT code, B3LYP DFPT permittivity and Born charges with their ground state (20 atoms, 40 k-points, spin-polarised): 21 min on 32 vCPUs (Intel Xeon).", "Together these used 29 vCPU-hours."]}}